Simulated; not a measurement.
{"formula": "Ca2ScNbO6", "space_group": "P2_1/c", "property": "infrared spectrum", "method": {"name": "r²SCAN, from the harmonic vibrations at Γ and the Born charges", "program": "dft", "known_error": "In our tests of r²SCAN on 200 measured infrared and Raman lines of 41 crystals, half of the frequencies were within 1.6% and nine in ten within 7%, soft ones worst, but no intensity was compared with a measurement."}, "notes": ["By symmetry, the optical modes are 12Ag + 12Bg, seen in Raman spectra alone; and 17Au + 16Bu, seen in infrared spectra alone.", "Only a few kinds of bond are examined in naming a mode's motion, so it may also stretch others.", "The lines are at their harmonic, transverse frequencies. Stability away from Γ wasn't calculated. Intensities are areas, averaged over directions and for a mole of the formula as it's written. A relative one has the largest as 100, and is null where symmetry forbids the line. Brackets give the direction of the field that is absorbed. Only the main shares of the kinetic energy are given.", "The remaining notes are on the crystal's structure and ground state.", "In a wide-gap oxide of Ti, V, Nb, Ta, Mo or W, the gap in r²SCAN is typically 0 to 15% below the measured edge of absorption, by our tests."], "caution": "Some of these results are doubtful; see the notes after them.", "structure": {"cell": {"a": 5.485, "b": 5.658, "c": 9.581, "beta": 124.96}, "sites": [["Ca", "4e", 0.2615, 0.0516, 0.7486], ["Sc", "2a", 0, 0, 0], ["Nb", "2d", 0.5, 0, 0.5], ["O", "4e", 0.1591, 0.0339, 0.2571], ["O", "4e", 0.2576, 0.6962, 0.0495], ["O", "4e", 0.3604, 0.2104, 0.0539]], "relaxed_in": "r²SCAN", "starting_structure": "a calculated one from the Materials Project"}, "values": {"infrared_active_lines": 33, "strongest_line_cm-1": 229, "its_intensity_km_per_mol": 1666, "total_intensity_km_per_mol": 13812, "highest_polar_longitudinal_frequency_cm-1": 751, "lines": [{"frequency_cm-1": 109, "symmetry": "Au (∥ b)", "relative_intensity": 0, "raman_active": false, "kinetic_energy": "Nb 44%, O 28%, Ca 22%"}, {"frequency_cm-1": 122, "symmetry": "Bu (⊥ b)", "relative_intensity": 24, "raman_active": false, "kinetic_energy": "O 44%, Nb 35%"}, {"frequency_cm-1": 135, "symmetry": "Bu (⊥ b)", "relative_intensity": 24, "raman_active": false, "kinetic_energy": "Ca 56%, O 24%, Nb 19%"}, {"frequency_cm-1": 143, "symmetry": "Au (∥ b)", "relative_intensity": 6, "raman_active": false, "kinetic_energy": "Ca 63%, O 18%"}, {"frequency_cm-1": 147, "symmetry": "Ag", "relative_intensity": null, "raman_active": true, "kinetic_energy": "O 73%, Ca 27%"}, {"frequency_cm-1": 163, "symmetry": "Au (∥ b)", "relative_intensity": 0, "raman_active": false, "kinetic_energy": "Nb 62%, Sc 24%"}, {"frequency_cm-1": 167, "symmetry": "Bu (⊥ b)", "relative_intensity": 11, "raman_active": false, "kinetic_energy": "Ca 41%, Sc 35%"}, {"frequency_cm-1": 174, "symmetry": "Ag", "relative_intensity": null, "raman_active": true, "kinetic_energy": "Ca 80%, O 20%"}, {"frequency_cm-1": 178, "symmetry": "Au (∥ b)", "relative_intensity": 4, "raman_active": false, "kinetic_energy": "Ca 61%, Sc 18%"}, {"frequency_cm-1": 181, "symmetry": "Bg", "relative_intensity": null, "raman_active": true, "kinetic_energy": "Ca 50%, O 50%"}, {"frequency_cm-1": 183, "symmetry": "Ag", "relative_intensity": null, "raman_active": true, "kinetic_energy": "Ca 94%"}, {"frequency_cm-1": 196, "symmetry": "Bg", "relative_intensity": null, "raman_active": true, "kinetic_energy": "Ca 56%, O 44%"}, {"frequency_cm-1": 196, "symmetry": "Bu (⊥ b)", "relative_intensity": 47, "raman_active": false, "kinetic_energy": "O 54%, Ca 40%"}, {"frequency_cm-1": 203, "symmetry": "Au (∥ b)", "relative_intensity": 55, "raman_active": false, "kinetic_energy": "O 65%, Sc 18%"}, {"frequency_cm-1": 212, "symmetry": "Bg", "relative_intensity": null, "raman_active": true, "kinetic_energy": "O 63%, Ca 37%"}, {"frequency_cm-1": 223, "symmetry": "Au (∥ b)", "relative_intensity": 7, "raman_active": false, "kinetic_energy": "O 34%, Ca 33%, Sc 23%"}, {"frequency_cm-1": 224, "symmetry": "Bg", "relative_intensity": null, "raman_active": true, "kinetic_energy": "Ca 57%, O 43%"}, {"frequency_cm-1": 229, "symmetry": "Bu (⊥ b)", "relative_intensity": 100, "raman_active": false, "kinetic_energy": "Sc 37%, O 28%, Nb 26%"}, {"frequency_cm-1": 229, "symmetry": "Au (∥ b)", "relative_intensity": 21, "raman_active": false, "kinetic_energy": "Ca 31%, Sc 28%, Nb 22%"}, {"frequency_cm-1": 237, "symmetry": "Bu (⊥ b)", "relative_intensity": 99, "raman_active": false, "kinetic_energy": "Sc 33%, O 32%, Nb 29%"}, {"frequency_cm-1": 242, "symmetry": "Bg", "relative_intensity": null, "raman_active": true, "kinetic_energy": "Ca 75%, O 25%"}, {"frequency_cm-1": 257, "symmetry": "Au (∥ b)", "relative_intensity": 31, "raman_active": false, "kinetic_energy": "O 86%"}, {"frequency_cm-1": 260, "symmetry": "Ag", "relative_intensity": null, "raman_active": true, "kinetic_energy": "Ca 75%, O 25%"}, {"frequency_cm-1": 274, "symmetry": "Bu (⊥ b)", "relative_intensity": 7, "raman_active": false, "kinetic_energy": "O 66%, Ca 18%"}, {"frequency_cm-1": 276, "symmetry": "Au (∥ b)", "relative_intensity": 2, "raman_active": false, "kinetic_energy": "O 73%, Sc 20%"}, {"frequency_cm-1": 281, "symmetry": "Ag", "relative_intensity": null, "raman_active": true, "kinetic_energy": "O 89%"}, {"frequency_cm-1": 292, "symmetry": "Bu (⊥ b)", "relative_intensity": 5, "raman_active": false, "kinetic_energy": "O 58%, Ca 22%"}, {"frequency_cm-1": 295, "symmetry": "Au (∥ b)", "relative_intensity": 79, "raman_active": false, "kinetic_energy": "O 58%, Sc 24%"}, {"frequency_cm-1": 308, "symmetry": "Bu (⊥ b)", "relative_intensity": 13, "raman_active": false, "kinetic_energy": "O 52%, Ca 25%"}, {"frequency_cm-1": 324, "symmetry": "Ag", "relative_intensity": null, "raman_active": true, "kinetic_energy": "O 90%"}, {"frequency_cm-1": 326, "symmetry": "Bg", "relative_intensity": null, "raman_active": true, "kinetic_energy": "O 83%, Ca 17%"}, {"frequency_cm-1": 332, "symmetry": "Au (∥ b)", "relative_intensity": 6, "raman_active": false, "kinetic_energy": "O 57%, Ca 24%"}, {"frequency_cm-1": 367, "symmetry": "Ag", "relative_intensity": null, "raman_active": true, "kinetic_energy": "O 96%"}, {"frequency_cm-1": 369, "symmetry": "Au (∥ b)", "relative_intensity": 0, "raman_active": false, "kinetic_energy": "Sc 47%, Nb 31%, O 19%"}, {"frequency_cm-1": 370, "symmetry": "Bu (⊥ b)", "relative_intensity": 37, "raman_active": false, "kinetic_energy": "O 59%, Sc 23%, Nb 16%"}, {"frequency_cm-1": 378, "symmetry": "Bu (⊥ b)", "relative_intensity": 30, "raman_active": false, "kinetic_energy": "Sc 40%, O 31%, Nb 28%"}, {"frequency_cm-1": 383, "symmetry": "Bu (⊥ b)", "relative_intensity": 20, "raman_active": false, "kinetic_energy": "O 51%, Sc 31%, Nb 17%"}, {"frequency_cm-1": 387, "symmetry": "Bg", "relative_intensity": null, "raman_active": true, "kinetic_energy": "O 95%"}, {"frequency_cm-1": 438, "symmetry": "Bu (⊥ b)", "relative_intensity": 1, "raman_active": false, "kinetic_energy": "O 48%, Sc 24%, Nb 17%"}, {"frequency_cm-1": 438, "symmetry": "Au (∥ b)", "relative_intensity": 2, "raman_active": false, "kinetic_energy": "O 48%, Sc 24%, Nb 19%"}, {"frequency_cm-1": 442, "symmetry": "Bg", "relative_intensity": null, "raman_active": true, "kinetic_energy": "O 99%"}, {"frequency_cm-1": 443, "symmetry": "Ag", "relative_intensity": null, "raman_active": true, "kinetic_energy": "O 100%"}, {"frequency_cm-1": 449, "symmetry": "Ag", "relative_intensity": null, "raman_active": true, "kinetic_energy": "O 100%"}, {"frequency_cm-1": 464, "symmetry": "Au (∥ b)", "relative_intensity": 0, "raman_active": false, "kinetic_energy": "O 87%", "motion": "stretches Sc–O"}, {"frequency_cm-1": 477, "symmetry": "Bg", "relative_intensity": null, "raman_active": true, "kinetic_energy": "O 100%"}, {"frequency_cm-1": 498, "symmetry": "Bu (⊥ b)", "relative_intensity": 8, "raman_active": false, "kinetic_energy": "O 91%", "motion": "stretches Nb–O"}, {"frequency_cm-1": 514, "symmetry": "Au (∥ b)", "relative_intensity": 68, "raman_active": false, "kinetic_energy": "O 95%", "motion": "stretches Nb–O"}, {"frequency_cm-1": 522, "symmetry": "Au (∥ b)", "relative_intensity": 1, "raman_active": false, "kinetic_energy": "O 89%", "motion": "stretches Nb–O"}, {"frequency_cm-1": 523, "symmetry": "Bu (⊥ b)", "relative_intensity": 61, "raman_active": false, "kinetic_energy": "O 96%", "motion": "stretches Nb–O"}, {"frequency_cm-1": 537, "symmetry": "Bu (⊥ b)", "relative_intensity": 56, "raman_active": false, "kinetic_energy": "O 95%", "motion": "stretches Nb–O and Sc–O"}, {"frequency_cm-1": 541, "symmetry": "Ag", "relative_intensity": null, "raman_active": true, "kinetic_energy": "O 100%", "motion": "stretches Nb–O and Sc–O"}, {"frequency_cm-1": 546, "symmetry": "Bg", "relative_intensity": null, "raman_active": true, "kinetic_energy": "O 100%", "motion": "stretches Nb–O and Sc–O"}, {"frequency_cm-1": 551, "symmetry": "Au (∥ b)", "relative_intensity": 0, "raman_active": false, "kinetic_energy": "O 72%, Nb 17%", "motion": "stretches Nb–O"}, {"frequency_cm-1": 552, "symmetry": "Ag", "relative_intensity": null, "raman_active": true, "kinetic_energy": "O 100%", "motion": "stretches Nb–O and Sc–O"}, {"frequency_cm-1": 717, "symmetry": "Bg", "relative_intensity": null, "raman_active": true, "kinetic_energy": "O 98%", "motion": "stretches Nb–O and Sc–O"}, {"frequency_cm-1": 777, "symmetry": "Bg", "relative_intensity": null, "raman_active": true, "kinetic_energy": "O 100%", "motion": "stretches Nb–O and Sc–O"}, {"frequency_cm-1": 793, "symmetry": "Ag", "relative_intensity": null, "raman_active": true, "kinetic_energy": "O 100%", "motion": "stretches Nb–O and Sc–O"}]}, "ground_state": {"method": "r²SCAN", "program": "dft", "energy_above_hull_meV_per_atom": 0, "magnetic_order": "none"}, "notes_on_the_results": {"notes": ["The second strongest line, at 237 cm⁻¹, is 99% as strong as the strongest, so a small error could make them change places.", "The Born charges, as means over directions and each element's atoms, are 2.41 for Ca, 4.70 for Sc, 6.92 for Nb and −2.74 for O. A line's dipole needn't follow from the mean Born charges, since their principal values run from −4.58 to −1.72 for O."]}, "run_times": {"this_property": ["r²SCAN DFPT Γ-point phonons, permittivity and Born charges with their ground state (20 atoms, 36 k-points, further k-points of its own for the field's response): 45 s on 16 vCPUs (Intel Xeon)."]}}